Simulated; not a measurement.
{"property": "migration barrier of a dopant or an impurity", "host": "LiTaO3", "host_structure": "rhombohedral", "guest": "As", "defect": "interstitial As", "charge": 5, "unpaired_electrons": 0, "choice_of_charge": "A rough first look in r²SCAN tried the charges +5, +3, +1 and −1. This one was taken as the lowest of those over part of the gap. It needn't be the stable one at a given Fermi level.", "definition": "The highest point of the lowest path that was found on which the guest can travel without end in at least one direction, counted from the defect's lowest form (a form is a relaxed local minimum), at a fixed charge and spin. As for diffusion in equilibrium, the path needn't pass through that form, though a guest that starts there has to get out of it first. The guest may take a host atom's site while that atom stays beside it (within 3.3 Å for the lowest form, unless the path has a lower one, and about 4.7 Å on the way, or 0.3 Å more in the larger cell). It leaves out the energy to form the defect, and any trapping at others.", "method": "Plane-wave PAW DFT in our DFT code, on the host's r²SCAN lattice, with the supercell fixed and all atoms free. Forms were relaxed from many starts and joined by climbing-image elastic bands, in r²SCAN at 420 eV, in 80 sites with one mean-value k-point. The search then went on from its low forms and hops in 250 sites with the Γ point. In all it took 143 relaxations and 114 bands in r²SCAN. r²SCAN's barrier is from single points on the deciding structures, at 520 eV with one mean-value k-point. HSE06's adds to each of those the change from r²SCAN to HSE06 in the 80-site cell, where both relaxed the forms and the bands. HSE06 had no search of its own. The barrier has no spin polarisation. Single points at 420 eV, with the searches' k-points, then tested the lowest form and the highest saddle against r²SCAN's triplet and, if that lay under 2.5 eV above, against a start with opposite spins. Warnings about magnetism can come from those. A charged cell has a uniform background, and no correction, which would nearly cancel in a barrier. There is no zero-point, thermal, spin–orbit or added dispersion term.", "known_errors": "Against measured barriers of interstitials, r²SCAN missed 13 in covalent semiconductors, mostly silicon, by 0.11 eV on average (at worst 0.75 too low); 5 of H, Li and He in TiO₂, SnO₂ and In₂O₃ by 0.42 eV on average (at worst 1.15 too low); and 10 loosely measured ones, most in nitrides, by 0.43 eV on average (at worst 1.15 too low). HSE06 did about as well. None was of a halogen or in HfO₂, ZrO₂ or Al₂O₃, and a measured barrier can include trapping or be along a harder direction. The search can miss a lower form or path. A second one, with other random starts and twice the effort, moved 3 of 97 barriers by over 0.1 eV. VASP, on the same structures, came within 0.02 eV of 18 r²SCAN barriers of closed-shell defects in hosts with a gap, on average, and 0.11 at worst.", "doubts": ["Some of these results are doubtful; see the notes after them."], "migration_barrier_eV": {"r2SCAN": 3.16, "HSE06": 3.04}, "r2SCAN_barrier_is_for_travel": "in all three dimensions", "directions": {"about": "These are r²SCAN's as relaxed, and those by extent count from form A. Directions and planes are in the conventional cell, and stand for their equivalents, which together may span more dimensions than one path does. All but the lowest had a lighter search, and so are upper bounds.", "r2SCAN_barriers_by_extent_of_travel_eV": {"in all three dimensions": 3.16}, "if_it_never_rests_on_a_host_site": {"r2SCAN_barrier_eV": 2.74, "from_a_form_whose_r2SCAN_energy_is_eV": 0.43, "which_is": "As between the sites. Nearest to the guest are 6 O at 1.84 to 1.85 Å."}}, "path": {"about": "Structures and energies here are r²SCAN's as relaxed, before the final single points, and energies count from form A. A letter stands for all of a form's copies by symmetry, and a hop may be taken either way. Up to five of the lowest forms are listed, with those on the path. Other atoms than those named may lie well off their sites.", "forms": {"A": {"r2SCAN_energy_eV": 0.0, "is": "As on a site of Li, with a displaced Li atom 3.0 Å from it. Nearest to the guest are 6 O at 1.81 to 1.93 Å."}, "B": {"r2SCAN_energy_eV": 0.43, "is": "As between the sites. Nearest to the guest are 6 O at 1.84 to 1.85 Å."}, "C": {"r2SCAN_energy_eV": 0.59, "is": "As 0.4 Å from a site of Li, with a displaced Li atom 2.3 Å from it. Nearest to the guest are 6 O at 1.84 to 1.85 Å and 1 Li at 2.26 Å."}, "D": {"r2SCAN_energy_eV": 0.78, "is": "As 0.3 Å from a site of Ta, with a displaced Li atom 2.5 Å from it, and a host atom on another element's site. Nearest to the guest are 5 O at 1.74 to 1.90 Å."}, "E": {"r2SCAN_energy_eV": 1.38, "is": "As 0.7 Å from a site of Li, with a displaced Li atom 2.3 Å from it. Nearest to the guest are 3 O at 1.75 Å and 3 O at 2.01 Å."}, "F": {"r2SCAN_energy_eV": 2.32, "is": "As between the sites. Nearest to the guest are 5 O at 1.72 to 1.90 Å."}, "G": {"r2SCAN_energy_eV": 2.47, "is": "As between the sites, with a displaced Li atom 2.5 Å from it. Nearest to the guest are 5 O at 1.73 to 1.92 Å."}, "H": {"r2SCAN_energy_eV": 2.55, "is": "As between the sites, with a displaced Li atom 4.0 Å from it. Nearest to the guest are 4 O at 1.66 to 1.77 Å."}, "I": {"r2SCAN_energy_eV": 3.04, "is": "As between the sites. Nearest to the guest are 5 O at 1.69 to 1.96 Å."}}, "hops": [{"hop": 1, "between": ["H", "A"], "largest_moves": "As by 1.2 Å", "r2SCAN_energies_along_it_eV": [2.55, 2.58, 2.66, 2.42, 1.94, 0.95, 0.17, 0.0]}, {"hop": 2, "between": ["H", "I"], "largest_moves": "Li by 2.1 Å and As by 0.7 Å", "r2SCAN_energies_along_it_eV": [2.55, 2.64, 2.63, 2.69, 2.86, 3.05, 3.12, 3.08, 3.04]}, {"hop": 3, "between": ["I", "F"], "largest_moves": "As by 1.0 Å", "r2SCAN_energies_along_it_eV": [3.04, 3.05, 2.83, 2.73, 2.59, 2.32]}, {"hop": 4, "between": ["B", "F"], "largest_moves": "Li by 1.2 Å and As by 1.1 Å", "r2SCAN_energies_along_it_eV": [0.43, 0.55, 0.78, 1.9, 2.37, 2.32]}, {"hop": 5, "between": ["G", "F"], "largest_moves": "As by 1.0 Å", "r2SCAN_energies_along_it_eV": [2.47, 2.94, 3.16, 2.45, 2.32], "is_the_highest": true}, {"hop": 6, "between": ["G", "C"], "largest_moves": "As by 1.1 Å", "r2SCAN_energies_along_it_eV": [2.47, 2.5, 1.97, 1.05, 0.59]}], "a_sequence_of_hops_that_repeats": [1, 2, 3, 4, 4, 5, 6, 6, 5, 3, 2, 1], "at_the_highest_saddle": "Nearest to the guest are 5 O at 1.74 to 1.88 Å and 1 O at 2.11 Å."}, "r2SCAN_as_relaxed_by_sites_in_the_supercell_eV": {"80": 3.2, "250": 3.16, "80, for the larger cell's form and saddle": 3.21}, "structures": {"about": "The cells are the host's r²SCAN ones. The atoms are those within 4.5 Å of the guest, in Å from it, as r²SCAN relaxed them. The saddle needn't lie beside the lowest form.", "space_group": "R3c (161)", "conventional_cell_ang": [[5.137, 0.0, 0.0], [-2.568, 4.449, 0.0], [0.0, 0.0, 13.802]], "supercell_ang": [[0.0, 0.0, -13.802], [0.0, 14.829, 4.601], [12.842, 7.414, -4.601]], "lowest_form": ["As 0.00 0.00 0.00", "O 1.61 0.00 0.83", "O -0.84 1.40 0.81", "O -0.81 -1.41 0.82", "O 0.82 -1.17 -1.25", "O 0.60 1.30 -1.26", "O -1.46 -0.11 -1.25", "Ta 0.00 0.00 -2.92", "Li -2.61 1.45 -0.46", "Ta -0.02 3.11 -0.42", "Ta 2.70 -1.54 -0.42", "Ta -2.68 -1.60 -0.40", "O -3.18 -0.02 0.87", "O 1.53 2.79 0.88", "O 1.66 -2.75 0.89", "Ta 2.57 1.58 1.92", "Ta 0.09 -3.04 1.92", "O 0.99 1.32 3.20", "O 0.66 -1.54 3.21", "Li 2.60 1.48 -2.05", "Li -0.02 -3.00 -2.06", "O -1.67 0.16 3.23", "Ta -2.69 1.42 2.10", "O -1.67 3.03 -1.41", "O 3.54 -0.17 -1.41", "O -1.91 -3.00 -1.41", "Li -2.59 1.58 -2.53", "Li 0.02 2.99 2.67", "Li 2.59 -1.53 2.67", "Li -2.61 -1.52 2.69", "O -0.69 -1.53 -3.71", "O 1.65 0.16 -3.72", "O -0.99 1.34 -3.74", "Ta 0.03 -0.02 4.18", "O -3.46 2.69 0.83", "O -0.68 4.34 0.91", "O 4.10 -1.60 0.92", "O -3.43 -2.75 0.94"], "highest_saddle": ["As 0.00 0.00 0.00", "O -0.47 -0.94 -1.39", "O 0.54 0.81 1.46", "O -1.59 -0.42 0.84", "O 1.64 0.36 -0.80", "O -0.36 1.72 -0.69", "O 0.35 -1.92 0.81", "Li 1.57 -0.90 1.88", "Li -1.48 0.76 -2.04", "Ta 1.45 2.36 0.04", "Ta -1.30 -2.50 -0.15", "Ta -1.40 0.86 2.46", "Ta 1.38 -0.85 -2.58", "O 2.28 -2.13 -1.27", "O -2.30 2.09 1.32", "O -3.22 0.65 -1.14", "O 0.38 0.53 -3.47", "O -0.38 -0.57 3.53", "O 3.34 -0.84 1.21", "O -2.89 -2.07 -1.10", "O 2.95 2.02 1.14", "O 0.65 3.61 1.20", "Li -1.31 3.65 0.60", "Li -3.85 -0.75 0.39", "Li 1.37 2.18 3.13", "O -0.56 -3.84 -1.17", "Li -1.26 -2.29 3.19", "O -2.19 -0.55 -3.46", "O 2.32 0.47 3.45", "O -0.55 2.19 3.52", "O 0.65 -2.32 -3.48", "O -2.11 -3.49 1.24", "O 2.25 3.44 -1.20", "Ta -3.81 2.17 -0.15", "O -1.84 2.13 -3.39", "O 1.86 -2.22 3.33", "Li 1.35 -3.80 -1.81", "Ta 3.85 -2.26 -0.22"]}, "notes_on_the_results": {"doubts": ["The lowest form's or the saddle's largest moves, in the smaller cell and then in HSE06, add up to over 0.8 Å, so HSE06's value is less sure."]}, "warnings_in_any_run_including_those_set_aside": {"cutoff_below_recommended": "The cutoff of 420 eV is below the recommended 500 eV.", "changed_orbitals": "An atom's p, d or f electrons moved to other orbitals or atoms between two SCF runs.", "neb_end_point": "The first end point has a residual force of 0.522 eV/Å, so the barrier from this end point is underestimated.", "barrier_in_doubt": "The path is highest at an end point, so it has no barrier, to the accuracy of force_tolerance.", "neb_electronic_states": "The barrier may be based on energies from two different electronic states."}, "run_times": ["a first look at one charge, with several r²SCAN relaxations side by side, in our DFT code (81 atoms): 173 s on 16 vCPUs (AMD EPYC).", "a stretch of the search, which is many r²SCAN relaxations and elastic bands, in our DFT code, 4 runs (81 to 251 atoms): 752 to 6,128 s each on 16 vCPUs (AMD EPYC).", "r²SCAN single point, in our DFT code, 2 runs (81 atoms): 16 to 17 s each on 16 vCPUs (AMD EPYC).", "r²SCAN single point, at the higher cutoff and on the finer mesh, in our DFT code, 2 runs (251 atoms): 51 to 58 s each on 16 vCPUs (AMD EPYC).", "relaxations in r²SCAN and then in HSE06, in our DFT code (81 atoms): 59 s on 16 vCPUs (AMD EPYC).", "elastic bands in r²SCAN and then in HSE06, with their ends' relaxations, in our DFT code (81 atoms): 532 s on 16 vCPUs (AMD EPYC).", "HSE06 single point, in our DFT code (81 atoms): 37 s on 16 vCPUs (AMD EPYC).", "r²SCAN single points that test a closed shell against spin-polarised states, in our DFT code, 3 runs (81 to 251 atoms): 39 to 137 s each on 16 vCPUs (AMD EPYC)."]}